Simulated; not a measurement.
{"film": "amorphous Ga–Zn oxide (Ga:Zn = 5:1)", "defect": "one H in an oxygen vacancy", "series": "Single H atoms in oxygen vacancies in amorphous Ga–Zn oxide (Ga:Zn = 5:1), from site to site", "method": "Plane-wave PAW DFT in our DFT code, at the one k-point (¼, ¼, ¼) and at the film's own fixed lattice. r²SCAN found the structures, with the middle of a smooth cutoff at 330 eV in the searches and then at 540 eV. HSE06, DD-PBE0 and HISS are single points at those structures, at 510 eV. DD-PBE0 has 1/ε∞ = 0.309 of exact exchange, by the film's calculated ε∞, and HISS is a double range-separated hybrid. An even number of electrons was relaxed without spin, and then tested for a lower magnetic state in r²SCAN, but in the hybrids only at saddles with a narrow gap. \"HSE06, relaxed\" is no single point, but has each structure converged again in HSE06. At each charge DFT relaxed starting structures about the site, and for a full shell that stayed there a learned potential proposed more. The lowest form at the site was taken, which needn't be the lowest in the cell. Where hops were searched, it then settled, step by step, into any lower minimum that it reaches with its electrons kept, either over less than 0.2 eV or, if that minimum is no hop away, by a way no higher than its lowest hop. Values are for the settled form unless they say otherwise. Only forms with the H on metal were searched, and a hydroxyl beside trapped electrons may lie lower. Further electrons count as the defect's if a metal within 4.2 Å of the H has a good share of them, so their trap may be a new bond beside it. Some starts at −1 moved metals or an O by 1 to 3 Å to make room for one, and how fast such a form arises is unknown. The learned potential followed up only the first round of those starts, and only where that gave a new or lower form. A formation energy has the Fermi level at the conduction edge, counts O from ½O₂ and H from ½H₂ at rest, and has Kumagai and Oba's correction for a charge's images. A level (q/q′) is the Fermi level at which those charges tie. Levels are counted from the same method's conduction edge in the perfect cell, with its atoms at rest, so a negative one is in the gap and a positive one in the band. That edge is at Γ, from a 2×2×2 mesh. Electrons that spread over more than a quarter of the atoms are the band's, and give no value. Atoms' shares and charges, lengths and harmonic wavenumbers are r²SCAN's. A free energy adds the ideal gas and three modes for each atom that comes or goes, and no other change in the film's vibrations or edges. To see whether the glass itself had relaxed, each full shell's form was undone, with any missing O put back in the best of up to 25 holes. A form one hop away wasn't, and may include such a gain. It's the end of one of the lowest few hops, and others may end lower. In, Ga and Zn count as bonded to O within 2.65, 2.35 and 2.5 Å, and to H within 2.45, 2.2 and 2.25. A bond to O is broken or made if it passes that by 0.15 Å on both sides. Coordinates are in Å from the O, the vacant site, the H or the middle of two H.", "film's_making": "The film is modelled by 8 cubic, periodic and stoichiometric cells of 174 atoms, with no surface and no hydrogen of their own. A learned potential cooled each from a melt, at 10 K/ps from 1,900 to 700 K, at no pressure. r²SCAN relaxed the cells to zero pressure, though a cube keeps a shear stress of about 1 GPa, and aged them: it put a vacancy (neutral, and +2) or a proton at each O, or a hydride beside each metal atom, relaxed, undid that and relaxed again, and kept any form that was over 0.04 eV lower with no O–O or metal–metal bond. A wider search can still find lower ones. A sputtered or ALD film isn't made so, and its structure may differ.", "known_errors": "At 34 sites r²SCAN's search was repeated with twice the effort and another seed. Of their 60 forms, 49 kept their energy within 0.05 eV. Seven came out lower, by up to 0.4 eV (about 30% of r²SCAN's gap), and four higher, by up to 0.75. Forms in five compositions were relaxed again in cells eight times as large, in r²SCAN at the lower cutoff and with no new search. Some bare vacancies then gave their electrons to the band, and fell by 0.4 to 1.5 eV (30% of r²SCAN's gap or more), so the small cell can hold forms that a film wouldn't. They were all three neutral ones whose filled level lay within 0.3 eV of the conduction edge, three of 13 from there to 0.7, and seven of nine at +1 within 0.6, but none of 13 deeper forms. With electrons kept at the defect, 39 levels moved by 0.05 eV (root mean square; 4% of that gap), and 81 formation energies by 0.06, but 20 others, in which more than five atoms move over 0.5 Å, by 0.18 (15%). At the same structures, 16 r²SCAN levels differed in VASP by 0.04 eV, and 40 formation energies by 0.07 (root mean squares; 3 and 5% of the gap). From each method's conduction edge, 29 levels lay on average 0.57 eV higher in r²SCAN than in the RPA with G₀W₀'s edge, and 0.40 higher in HSE06 (19 and 14% of G₀W₀'s gap). DD-PBE0's and HISS's differed from the RPA's by 2 and 5% of it (root mean squares), though their gaps are 17% wider. Those tests were made before starts that rearrange the film were added at −1. With about twice the starts, that form's energy then stayed within 0.05 eV at 11 of 16 sites, fell at two, by up to 0.7 eV (about half of r²SCAN's gap), and rose at three, by up to 0.5. In cells eight times as large, 20 forms with two electrons trapped beside one H were relaxed again too. Five of the nine whose filled level lay over r²SCAN's conduction edge or within 0.3 eV of it gave them to the band, but none of 11 deeper ones. With their electrons kept, their levels moved by 0.05 eV (root mean square; 3% of r²SCAN's gap). ", "lab_check": "We found no measured thermodynamic level or formation energy of this defect in an amorphous film, so those and their trends with composition are unchecked. In crystalline ZnO, r²SCAN makes H on an O site a shallow donor, as is observed. Five of hydrogen's harmonic wavenumbers in crystalline ZnO and In₂O₃ were 5.3% from measured ones in r²SCAN (root mean square, with the stretches' anharmonicity taken out), which just misses our bar of 5%. This defect's two were 8% low and 5% high. HSE06's gap of amorphous InGaZnO₄ is 21% under measured ones, and DD-PBE0's and HISS's are 8 to 9% over.", "cell": {"atoms": "Ga60 Zn12 O102", "side_Å": 12.86, "film's_density_g/cm³": 5.2}, "site": "cell 7, site 167 (Ga2Zn), an O that was chosen at random, apart from its cell's others", "that_O_in_the_perfect_film": {"its_metals_(and_how_many_O_each_has)": "Ga at 1.80 Å (4 O), Ga at 1.83 Å (4 O), Zn at 2.03 Å (5 O)", "Bader_charge_e": -1.33, "electron's_potential_energy_over_the_mean_at_O_eV": 0.37, "atoms_within_3.5_Å_xyz": "O 0.00 0.00 0.00; Ga -1.77 -0.33 -0.07; Ga 1.05 -1.37 0.60; Zn 1.12 1.54 0.70; O 2.35 -0.19 1.14; O 1.11 2.15 -1.22; Ga 1.56 0.64 -2.16; O -2.40 1.37 -0.16; O 1.31 -2.31 -0.95; O -1.83 -1.53 -1.54; O 0.14 -2.03 2.09; O 0.07 1.55 2.48; O 0.36 -0.58 -2.91; O -2.61 -1.23 1.29; Ga -0.19 -2.34 -2.16; Zn -2.05 2.18 -1.81"}, "cell's_gap_eV": {"r²SCAN": 2.26, "HSE06": 3.5, "DD-PBE0": 4.81, "HISS": 4.45, "HSE06, relaxed": 3.53}, "calculated_static_permittivity_in_the_correction": 11.0, "charges": [{"charge": "+1", "starting_structures": "28", "hydrogen_is": "H on metal", "hydrogen": [{"nearest_O_Å": 2.447, "its_metals": "Ga at 1.56 Å (3 O), Zn at 2.17 Å (4 O)", "Bader_charge_e": -0.43}], "from_the_chosen_site_Å": 0.3, "film's_change": {"furthest_move": "Ga by 0.68 Å", "move_over_0.5_Å": "1 Ga and 2 O", "bonds_broken": "1 Ga–O and 1 Zn–O", "bonds_made": "1 Ga–O and 1 Zn–O"}, "atoms_within_3.5_Å_xyz": "H 0.00 0.00 0.00; Ga -1.54 -0.15 -0.20; Zn 1.32 1.65 0.51; Ga 1.41 -1.77 0.58; O 2.31 -0.13 0.80; O 0.16 -1.75 1.96; O -1.69 -1.26 -1.74; O -2.24 1.54 -0.33; O 1.38 -2.05 -1.21; O 0.16 1.70 2.18; O 1.05 2.17 -1.41; O -2.56 -1.01 1.08; Ga 1.72 0.79 -2.45; Ga -0.12 -2.15 -2.39; O 0.51 -0.43 -3.17; Ga -1.55 -1.43 2.54", "H's_wavenumbers_cm⁻¹": [1932, 747, 658], "formation_energy_eV": {"r²SCAN": 3.55, "HSE06": 3.7, "DD-PBE0": 4.33, "HISS": 4.39, "HSE06, relaxed": 3.73}, "of_which_the_images'_correction_in_r²SCAN_eV": 0.12, "to_add_for_a_free_energy_eV": {"for its O, against 0.2 bar of O₂": {"100 °C": -0.4}, "for its H, against 0.05 bar of H₂": {"100 °C": 0.32}, "note": "Those two gases can't be in equilibrium together. In H₂, water sets a far lower potential for O, which wasn't calculated."}}, {"charge": "0", "starting_structures": "11, of which 7 gave electrons to the conduction band", "hydrogen_is": "H on metal", "hydrogen": [{"nearest_O_Å": 2.633, "its_metals": "Ga at 1.54 Å (3 O), Zn at 2.23 Å (4 O)", "Bader_charge_e": -0.37}], "trapped_electrons": {"of_the_highest_filled_level": "Ga with 3 O has 35% (and gains 0.51 e)"}, "from_the_chosen_site_Å": 0.25, "film's_change": {"furthest_move": "Ga by 1.83 Å", "move_over_0.5_Å": "2 Ga", "bonds_broken": "1 Ga–O", "bonds_made": "2 Ga–O"}, "trapped_electrons'_Kohn–Sham_level_eV": {"r²SCAN": -0.47, "HSE06": -1.05, "DD-PBE0": -2.16, "HISS": -1.61, "HSE06, relaxed": -1.11}, "formation_energy_eV": {"r²SCAN": 5.21, "HSE06": 5.19, "DD-PBE0": 5.34, "HISS": 5.68, "HSE06, relaxed": 5.19}}, {"charge": "−1", "starting_structures": "64, of which 29 gave electrons to the conduction band, 4 trapped their charge elsewhere in the film and 6 went to another place or bonding", "hydrogen_is": "H on metal", "hydrogen": [{"nearest_O_Å": 2.29, "its_metals": "Zn at 1.64 Å (3 O), Ga at 1.76 Å (4 O)", "Bader_charge_e": -0.47}], "trapped_electrons": {"of_the_highest_filled_level": "Ga with 3 O has 15% (and gains 0.65 e), Ga with 3 O has 14% (and gains 0.57 e)", "closest_of_those_metals": "Ga–Ga at 2.40 Å, against 3.08 in the perfect film"}, "from_the_chosen_site_Å": 2.15, "film's_change": {"furthest_move": "Zn by 0.59 Å", "move_over_0.5_Å": "1 Zn"}, "atoms_within_3.5_Å_xyz": "H 0.00 0.00 0.00; Zn -1.36 0.91 -0.03; Ga 1.74 -0.18 -0.24; O 0.99 -1.75 -1.10; O 1.74 1.41 0.82; Ga -1.22 -1.22 1.97; O -2.05 0.41 1.72; O -0.70 2.59 -0.70; O -1.48 -2.36 0.38; O 2.00 0.44 -2.06; O -2.68 -0.06 -1.12; Ga 1.06 2.83 -0.13; Ga 0.99 -0.96 -2.74; Ga 0.12 -3.25 -0.23; Zn 1.78 0.86 2.68; Ga 0.99 -1.99 2.51; O 3.38 -0.80 0.34", "H's_wavenumbers_cm⁻¹": [1747, 924, 569], "trapped_electrons'_Kohn–Sham_level_eV": {"r²SCAN": -1.23, "HSE06": -2.04, "DD-PBE0": -3.22, "HISS": -2.75, "HSE06, relaxed": -1.98}, "formation_energy_eV": {"r²SCAN": 4.44, "HSE06": 4.1, "DD-PBE0": 3.69, "HISS": 4.19, "HSE06, relaxed": 4.06}, "of_which_the_images'_correction_in_r²SCAN_eV": 0.11, "to_add_for_a_free_energy_eV": {"for its O, against 0.2 bar of O₂": {"100 °C": -0.4}, "for its H, against 0.05 bar of H₂": {"100 °C": 0.32}, "note": "Those two gases can't be in equilibrium together. In H₂, water sets a far lower potential for O, which wasn't calculated."}}], "level_(+1/−1)_from_the_conduction_edge_eV": {"r²SCAN": 0.45, "HSE06": 0.2, "DD-PBE0": -0.32, "HISS": -0.1, "HSE06, relaxed": 0.17}, "stable_charge_at_the_conduction_edge,_before_any_hop": {"r²SCAN": "+1", "HSE06": "+1", "DD-PBE0": "−1", "HISS": "−1", "HSE06, relaxed": "+1"}, "those_methods_agree_on_it": false, "formation_energy_of_this_site's_vacancy_with_no_H,_before_any_settling_elsewhere,_by_charge_eV": {"+2": {"r²SCAN": 4.56, "HSE06": 4.92, "DD-PBE0": 6.12, "HISS": 6.07, "HSE06, relaxed": 4.97}, "0": {"r²SCAN": 3.18, "HSE06": 3.02, "DD-PBE0": 3.15, "HISS": 3.43, "HSE06, relaxed": 3.02}}, "energy_of_filling_it_from_H₂,_for_each_H,_with_electrons_at_the_conduction_edge_eV": {"from charge 0 to +1": {"r²SCAN": 0.37, "HSE06": 0.68, "DD-PBE0": 1.18, "HISS": 0.95, "HSE06, relaxed": 0.71}, "from charge +2 to +1": {"r²SCAN": -1.01, "HSE06": -1.21, "DD-PBE0": -1.79, "HISS": -1.68, "HSE06, relaxed": -1.24}}, "notes": ["At charge 0, in r²SCAN, the highest filled level lies over the conduction edge or within 0.6 eV of it, so in a larger cell the band may take its electrons.", "At charge −1, a start in which the vacancy or its H went to another place or bonding lay 0.2 eV lower in the search."], "note_on_the_runs": "A run of rough relaxations has up to four, with the time of all and the steps of the longest.", "run_times": ["rough r²SCAN relaxations of a search, in our DFT code, 41 runs (174 atoms): 52 to 2,645 s each on 4 vCPUs (AMD EPYC, Intel Xeon).", "relaxations with a learned potential, and not DFT, 2 runs (174 atoms): 4 to 7 s each on one shared H100.", "r²SCAN relaxation and single point, in our DFT code, 4 runs (174 atoms): 319 to 514 s each on 8 vCPUs (AMD EPYC, Intel Xeon).", "single points in HSE06, DD-PBE0, HISS, with the search for lower states, in our DFT code, 4 runs (174 atoms): 38 to 105 s each on one H100.", "HSE06 relaxation and single point, in our DFT code, 4 runs (174 atoms): 22 to 50 s each on one H100.", "r²SCAN force constants by finite differences, in our DFT code, 3 runs (174 atoms): 160 to 526 s each on 8 vCPUs (AMD EPYC, Intel Xeon).", "the molecule O₂ in each method, in our DFT code (2 atoms): 44 s on one H200.", "the molecule H₂ in each method, in our DFT code (2 atoms): 41 s on one H200.", "single points in r²SCAN, HSE06, DD-PBE0, HISS, with the search for lower states, in our DFT code (174 atoms): 127 s on one H100.", "single points in HSE06, with the search for lower states, in our DFT code (174 atoms): 41 s on one H100."]}